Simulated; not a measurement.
{"formula": "Li2SrTiS4", "space_group": "I-42m", "property": "band gap", "method": {"name": "HSE06, without phonons or spin–orbit coupling, but for the values that name the coupling", "program": "dft", "known_error": "In our tests on 150 semiconductors to which it gave 1 to 4 eV, HSE06 missed the measured gap by 0.3 eV on average, and was up to about 1 eV too narrow in ionic ones."}, "notes": ["Coordinates of k are in the reciprocal axes of the conventional cell."], "values": {"band_gap_eV": 2.93, "gap_type": "direct", "valence_top_at": "zone-boundary point k = (0, 0, 1)", "conduction_bottom_at": "zone-boundary point k = (0, 0, 1)", "least_direct_gap_eV": 2.93, "band_gap_with_spin_orbit_eV": 2.93}, "structure": {"cell": {"a": 6.612, "c": 7.897}, "sites": [["Li", "4d", 0, 0.5, 0.25], ["Sr", "2a", 0, 0, 0], ["Ti", "2b", 0, 0, 0.5], ["S", "8i", 0.1995, 0.1995, 0.337]], "relaxed_in": "r²SCAN", "starting_structure": "a calculated one from the Alexandria database"}, "ground_state": {"method": "r²SCAN", "program": "dft", "energy_above_hull_meV_per_atom": 38, "band_gap_eV": 2.18, "magnetic_order": "none"}, "notes_on_the_results": {"notes": ["Spin–orbit coupling doesn't change the gap in r²SCAN on this structure, and so is taken not to change HSE06's."]}, "run_times": {"this_property": ["HSE06 single point with band energies (8 atoms, 75 k-points, bands at 4 k-points): 8 s on 16 vCPUs (AMD EPYC).", "r²SCAN+SOC single point with band energies (8 atoms, 75 k-points, with a search for the band edges over many further k-points): 21 s on 16 vCPUs (Intel Xeon).", "Together these used 7.7 vCPU-minutes.", "Of these, the runs added for a study of the band edges with spin–orbit coupling (methods run: r²SCAN+SOC) used 5.6 vCPU-minutes.", "A calculation may also rest on runs that weren't added for it."]}}